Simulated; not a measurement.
{"formula": "YWB4", "space_group": "Pbam", "property": "point defect", "of": {"defect": "interstitial H"}, "method": {"name": "HSE06 supercell at one k-point, with the atoms held where r²SCAN left them after a search in PBEsol, and corrected for its size", "program": "VASP 6.6.1, with our DFT code for the band gap and the permittivities, and pydefect 0.10.1 for the correction", "known_error": "Hydrogen's levels were 0.09 eV from measured ones on average in eight semiconductors."}, "notes": ["Charges from +1 to −1 were calculated, in a supercell of 96 atoms whose images lie 9.4 Å apart. There, at one mean-value k-point, away from Γ, VASP relaxed 13 defect structures with PBEsol, and then, with r²SCAN, the best at each charge that the defect held. A relaxation stops, often at its first step in the second functional, once it is predicted to gain under 4 meV more in the first or 8 meV in the second, and that gain is counted. One that runs out of steps may have up to 50 meV left. The size correction (after Kumagai and Oba) uses a static permittivity of 28 to 33 by axis, from our DFT code's perturbation theory with r²SCAN. That functional gives this crystal a direct gap of only 0.43 eV, so the permittivity is a rough one, from a coarse k-mesh that avoids the points of high symmetry.", "Only its likeliest places were calculated, so a lower one may have been missed. Only the nearest neighbours are listed, so longer bonds may be left out.", "A shallow level's depth isn't the hybrid's own, since the model takes its mass and permittivity from the study in r²SCAN.", "The remaining notes are on the crystal's structure and ground state.", "In an intermetallic compound, boride, carbide or silicide of a transition metal, the gap in r²SCAN can be too wide as well as too narrow."], "caution": "Some of these results are doubtful; see the notes after them.", "values": {"host_band_gap_eV": 0.42, "stable_charges": [1, 0], "transition_levels": [{"charges": "+1/0", "above_valence_band_eV": 0.42, "below_conduction_band_eV": 0.0, "kind": "shallow donor"}]}, "structure": {"cell": {"a": 6.03, "b": 11.653, "c": 3.62}, "sites": [["Y", "4g", 0.1272, 0.1494, 0], ["W", "4g", 0.1297, 0.4161, 0], ["B", "4h", 0.024, 0.693, 0.5], ["B", "4h", 0.1136, 0.5472, 0.5], ["B", "4h", 0.1341, 0.9681, 0.5], ["B", "4h", 0.214, 0.8139, 0.5]], "relaxed_in": "r²SCAN", "starting_structure": "a calculated one from the Materials Project"}, "ground_state": {"method": "r²SCAN", "program": "our DFT code", "energy_above_hull_meV_per_atom": 0, "magnetic_order": "none"}, "notes_on_the_results": {"notes": ["VASP then ran HSE06 on two of the defect's structures and on the perfect cell, with the atoms held. Those are the states that were stable in r²SCAN or might become so, and the hybrid hasn't tested any other charge. The valence-band top is the perfect cell's highest level, moved by r²SCAN's step from its k-point to the true top, and the gap of 0.4 eV is HSE06's by our DFT code. These values leave out spin–orbit coupling, which hardly changes the ground state's gap.", "As the Fermi level rises through the gap, the defect's charge goes from +1 to 0. (+1/0) is shallow: no deeper state of its electron was found, and a hydrogen-like model with a calculated band mass of 0.49 free-electron masses binds it by under 0.01 eV. No negative state was found to be stable in the gap.", "Counting from the valence-band top, the study from r²SCAN's energies, in the same gap, has (+1/0) shallow, under 0.01 eV from the conduction-band bottom by a hydrogen-like model.", "At a charge of +1, it has 1 B at 1.46 Å and 1 W at 1.73 Å.", "In HSE06 some of the charge is in a band at a charge of 0, so that state is left out.", "These further numbers aren't settled. A state at a charge of 0 isn't counted, since some of the charge is in a band. If it is counted, then by HSE06's own states, at +1 and 0, (+1/0) lies 0.30 eV inside the conduction band. The energy of so spread an electron depends on the cell. At its one k-point, the perfect crystal's lowest empty level lies 0.56 eV above the conduction-band bottom, and the electron gains up to 0.13 eV by exchange with itself."]}, "run_times": {"this_property": ["Our DFT code, r²SCAN single point (24 atoms, 32 k-points): 9 s on 4 vCPUs (AMD EPYC).", "Our DFT code, HSE06 single point with band energies, 3 runs (24 atoms, 64 k-points): from 3.4 min (bands at 6 k-points) to 3.6 min (bands at 8 k-points) on 16 vCPUs (AMD EPYC), summing to 10 min.", "Our DFT code, r²SCAN single point with band energies (24 atoms, 72 k-points, bands at 4 k-points): 16 s on 4 vCPUs (AMD EPYC).", "Our DFT code, r²SCAN DFPT permittivity and Born charges with their ground state (24 atoms, 30 k-points): 2.6 min on 16 vCPUs (AMD EPYC).", "Our DFT code, r²SCAN DFPT Γ-point phonons with their ground state (24 atoms, 30 k-points): 17 min on 16 vCPUs (AMD EPYC).", "pydefect, finite-size charge corrections, 14 runs: 2 to 4 s each on 4 vCPUs (AMD EPYC), summing to 42 s.", "Its runs, timed or not, include those on the perfect crystal, and the semilocal search for the defect's structures."]}}